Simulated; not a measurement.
{"formula": "BaCuP", "space_group": "I4_1md", "property": "refractive index and optical absorption", "method": {"name": "r²SCAN by independent particles, moved to HSE06's gap, without excitons, local fields, phonons or spin–orbit coupling", "program": "dft", "known_error": "In our tests on 54 crystals with direct gaps over 1.2 eV, it missed the refractive index measured below the gap by 3% on average, while Abbe numbers were about a quarter too high, and absorption near the edge was often only half the measured."}, "notes": ["The onsets share the error of HSE06's gap. In our tests on 80 compounds of Cu or Ag, HSE06 missed the measured gap by 0.35 eV on average, and was usually too narrow."], "caution": "Some of these results are doubtful; see the notes after them.", "structure": {"cell": {"a": 4.376, "c": 14.52}, "sites": [["Ba", "4a", 0, 0, 0], ["Cu", "4a", 0, 0, 0.4153], ["P", "4a", 0, 0, 0.5816]], "relaxed_in": "r²SCAN", "starting_structure": "a calculated one from the Alexandria database"}, "values": {"refractive_index_at_long_wavelengths": 3.34, "electronic_permittivity": 11.2, "refractive_index_at_589_nm": 4.38, "refractive_index_at_589_nm_by_polarisation": {"across c": 3.98, "along c": 5.12}, "birefringence_at_long_wavelengths": 0.237, "birefringence_at_589_nm": 1.145, "abbe_number": null, "onset_of_direct_absorption_at_1_per_μm_eV": 0.97, "onset_above_band_gap_eV": 0.07, "onset_of_direct_absorption_at_10_per_μm_eV": 1.83, "direct_absorption_at_589_nm_per_μm": 27, "efficiency_of_an_ideal_solar_cell_0.5_μm_thick_by_direct_absorption_percent": 25.9}, "ground_state": {"method": "r²SCAN", "program": "dft", "energy_above_hull_meV_per_atom": 52, "magnetic_order": "none"}, "notes_on_the_results": {"notes": ["Every transition is moved up by 0.51 eV, which makes the least direct gap 0.91 eV, as in HSE06. That is also its band gap, to within 0.02 eV.", "The transition across r²SCAN's least direct gap, at Γ, is weak: its Kane energy 2|p|²/m is 0.97 eV, as a mean over polarisations (0.00 across c and 2.9 along c). The first transition at that point whose mean Kane energy is 1 eV or more lies 0.45 eV higher.", "Some polarisation reaches 1 per μm at 0.92 eV, and at 1.36 eV all of them do, a spread of 0.45 eV. By axis, it is first reached at 1.36 eV across c and 0.92 eV along c.", "Up to 8 eV, the mean ε₂, smoothed by 0.1 eV, has peaks of 14 at 2.5 eV and 11 at 4.0 eV.", "Light of 589 nm lies above the direct gap, so the index there is the real part of a complex one, which we haven't tested and which can change fast with the wavelength. The mean index doesn't rise from 656 nm to 486, where it is 4.15 and 3.44, so it has no Abbe number.", "Sunlight (AM1.5G) offers 52.1 mA/cm² above the band gap of 0.89 eV, of which a film 500 nm thick on a mirror, with no reflection at its front, absorbs 46.5. With only the radiative loss of a perfect absorber with that gap, a film's efficiency would be 25.9%. That is as uncertain as the absorption near the edge.", "The shift exceeds the gap that it corrects, so the strength of the absorption near the edge is uncertain.", "The remaining notes are on the crystal's structure and ground state.", "The crystal lies 52 meV per atom above another structure of this formula, one from the Materials Project in space group P6_3/mmc.", "In r²SCAN, a gap as narrow as this crystal's is often half the real one, or less."]}, "run_times": {"this_property": ["HSE06 single point with band energies (6 atoms, 147 k-points, bands at 4 k-points): 17 s on 16 vCPUs (Intel Xeon).", "r²SCAN single point with independent-particle optics (6 atoms, 243 k-points, 71 bands, k·p interpolation between the k-points): 35 s on 4 vCPUs (Intel Xeon).", "r²SCAN single point with independent-particle optics (6 atoms, 243 k-points, 1 k-point for the optics, 19 empty bands): 19 s on 4 vCPUs (Intel Xeon).", "Together these used 8.1 vCPU-minutes."]}}